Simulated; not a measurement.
{"formula": "Mg30ZnVO32", "space_group": "P4/mmm", "property": "relaxed structure and formation energy", "method": {"name": "r²SCAN+U (U = 1 eV on V)", "program": "dft", "known_error": "On oxides and halides with a U in our tests, it missed measured formation enthalpies by 0.03 eV per atom and volumes by 1% on average. Its competing phases and elements may have used any of our builds. Put on one zero, their energies agreed within 0.13 meV per atom in nine of ten, but about one magnetic run in fifty ended in another state."}, "notes": ["A learned potential took the relaxation's first steps, and DFT finished it. No distortion of lower symmetry was looked for, except any that an order of spins or orbitals brings, so the crystal may be unstable against one.", "The hull is built from a list of measured and predicted phases of these elements, in the same method. Most of those were relaxed by a learned potential and then loosely by DFT, which in a few left the potential's cell as it was.", "The energies of the metals with a U, and of O₂, F₂ and Cl₂, each have a shift that is fitted to measured formation enthalpies.", "A label such as Mg1 counts that element's sites, in the structure's order.", "The formation energy is relative to hcp Mg, hcp Zn, V's fitted energy and O₂'s fitted energy.", "In our tests on oxides, the gap in r²SCAN with a U missed measured ones by 0.5 eV on average, and was about as often too wide as too narrow.", "r²SCAN+U can choose the wrong magnetic order, or give one to a crystal that really has none."], "caution": "Some of these results are doubtful; see the notes after them.", "structure": {"cell": {"a": 8.423, "c": 8.424}, "sites": [["Mg", "1a", 0, 0, 0], ["Mg", "1b", 0, 0, 0.5], ["Mg", "2e", 0, 0.5, 0.5], ["Mg", "2f", 0, 0.5, 0], ["Mg", "4j", 0.2501, 0.2501, 0], ["Mg", "4k", 0.2496, 0.2496, 0.5], ["Mg", "8s", 0.25, 0, 0.2499], ["Mg", "8t", 0.2495, 0.5, 0.2494], ["Zn", "1c", 0.5, 0.5, 0], ["V", "1d", 0.5, 0.5, 0.5], ["O", "2g", 0, 0, 0.2499], ["O", "2h", 0.5, 0.5, 0.2474], ["O", "4i", 0, 0.5, 0.2498], ["O", "4l", 0.2497, 0, 0], ["O", "4m", 0.2495, 0, 0.5], ["O", "4n", 0.2465, 0.5, 0], ["O", "4o", 0.2455, 0.5, 0.5], ["O", "8r", 0.2504, 0.2504, 0.25]], "relaxed_in": "r²SCAN+U (U = 1 eV on V)", "before_relaxation": {"source": "a calculated one from the Materials Project", "space_group": "P4/mmm", "cell": {"a": 8.523, "c": 8.527}, "sites": [["Mg", "1a", 0, 0, 0], ["Mg", "1b", 0, 0, 0.5], ["Mg", "2e", 0, 0.5, 0.5], ["Mg", "2f", 0, 0.5, 0], ["Mg", "4j", 0.2502, 0.2502, 0], ["Mg", "4k", 0.2498, 0.2498, 0.5], ["Mg", "8s", 0.2502, 0, 0.25], ["Mg", "8t", 0.2497, 0.5, 0.2496], ["Zn", "1c", 0.5, 0.5, 0], ["V", "1d", 0.5, 0.5, 0.5], ["O", "2g", 0, 0, 0.25], ["O", "2h", 0.5, 0.5, 0.2479], ["O", "4i", 0, 0.5, 0.2499], ["O", "4l", 0.2498, 0, 0], ["O", "4m", 0.2497, 0, 0.5], ["O", "4n", 0.2464, 0.5, 0], ["O", "4o", 0.2451, 0.5, 0.5], ["O", "8r", 0.2504, 0.2504, 0.25]]}}, "values": {"formation_energy_eV_per_atom": -2.971, "energy_above_hull_meV_per_atom": 13, "band_gap_eV": 2.42, "density_g_per_cm3": 3.77, "volume_Å3_per_atom": 9.34, "magnetic_order": "ferromagnetic", "kind_of_order_is_decided_in_this_method": false, "net_moment_μB_per_formula_unit": 3.0, "dimensions_of_bonding": 3, "is_polar": false, "nearest_neighbours_Å": {"Mg–O": 2.07, "Zn–O": 2.08, "V–O": 2.13}, "neighbours": {"Mg1, Mg2, Mg3, Mg4, Mg5, Mg6, Mg7 and Mg8": "6 O at 2.07 to 2.11 Å [MgO₆ octahedron]", "Zn": "6 O (2 at 2.08 and 4 at 2.14 Å) [ZnO₆ octahedron]", "V": "6 O (2 at 2.13 and 4 at 2.14 Å) [VO₆ octahedron]", "O1, O3, O4, O5 and O8": "6 Mg at 2.10 to 2.11 Å", "O2": "1 Zn at 2.08 Å, 4 Mg at 2.11 Å and 1 V at 2.13 Å", "O6": "5 Mg (1 at 2.08, 2 at 2.10 and 2 at 2.11 Å) and 1 Zn at 2.14 Å", "O7": "5 Mg (1 at 2.07 and 4 at 2.11 Å) and 1 V at 2.14 Å"}, "shortest_distances_of_other_pairs_Å": {"Mg–Mg": 2.97, "Mg–Zn": 2.98, "Mg–V": 2.98}, "lowest_mixture_of_other_formulas": [{"formula": "MgO", "space_group": "Fm-3m", "share_of_atoms": 0.938, "formation_energy_eV_per_atom": -3.047, "structure_is_from": "the Materials Project"}, {"formula": "ZnV2O4", "space_group": "I4_1/a", "share_of_atoms": 0.055, "formation_energy_eV_per_atom": -2.34, "structure_is_from": "the Materials Project"}, {"formula": "Zn", "share_of_atoms": 0.008}], "energy_above_that_mixture_meV_per_atom": 13}, "notes_on_the_results": {"notes": ["Through its 6 O, each Mg shares edges with 10 to 12 Mg, 0 to 1 Zn and 0 to 1 V, and corners with 4 to 6 Mg (Mg–O–Mg 178 to 180°), 0 to 2 Zn and 0 to 2 V. Through its 6 O, Zn shares edges with 12 Mg, and corners with 4 Mg and 2 V. Through its 6 O, V shares edges with 12 Mg, and corners with 4 Mg and 2 Zn.", "The magnetic order is undecided, since the lowest states are too close to rank with confidence. The spins lie 8.4 Å or more apart and hardly couple, so they would be paramagnetic at all but the lowest temperatures.", "Occupations of the d shells' natural orbitals, out of 1 for each spin, with U = 1 eV on V: V, majority 0.99 × 3, 0.16 × 2 and minority 0.14, 0.13, 0.05 × 3.", "Whether the band gap is direct is left open, since the calculated cell is nearly 32 copies of a smaller one, whose bands it folds together."]}, "run_times": {"relaxation_and_ground_state": ["The learned potential PET-OMat, first guess at the structure, which DFT may not use (64 atoms): 15 s on 4 vCPUs (AMD EPYC).", "r²SCAN+U single point, 11 runs (spin-polarised): from 14 s (64 atoms, 3×3×3 k-mesh, light settings) to 2.0 min (128 atoms, 75 k-points) on 16 vCPUs (Intel Xeon), summing to 9.1 min.", "r²SCAN+U relaxation (64 atoms, 3×3×3 k-mesh, spin-polarised, 5 steps): 35 s on 16 vCPUs (Intel Xeon).", "r²SCAN+U single point (64 atoms, 3×3×3 k-mesh, light settings): 41 s on 4 vCPUs (Intel Xeon).", "r²SCAN+U single point with band energies, 2 runs (64 atoms, 150 k-points, spin-polarised): 85 s (bands at 24 k-points) and 95 s (bands at 53 k-points) on 16 vCPUs (Intel Xeon).", "Together these used 3.4 vCPU-hours."]}}